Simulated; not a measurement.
{"material": "amorphous Ge₁₉Se₈₁", "family": "infrared chalcogenide glasses", "design": {"base": "Se", "second": "Ge", "second_percent": 19, "third": null, "third_percent": 0, "fourth": null, "fourth_percent": 0}, "nominal_atomic_percent": {"Ge": 19.0, "Se": 81.0}, "method": "One cell of this glass, which learned potentials quenched from the melt and DFT then relaxed. One cell's values scatter about the glass's. The melts were cooled under a load, which was chosen to bring six trial glasses near their measured densities. So fast a quench leaves more disorder than a real glass has, and the composition may really crystallise or unmix. VASP then calculated the cells in r²SCAN+rVV10 at one k-point, without spin. A learned potential proposes how the ions follow a strain or a field, and directions in which it slides are pinned. That can leave one cell's modulus a fifth too high. The moduli are Voigt's averages, an upper bound. Neighbours are counted within 0.4 Å of the sum of their covalent radii but not across four-membered rings, and their means are over the atoms. The mean bond length averages each kind of bond's median. The formation energy is from the elements' crystals and molecules, with no correction. The electrons' responses are plain r²SCAN's. The spectrum is of independent electrons on a finer mesh, with the empty bands raised by HSE06's shift. Tauc's line is fitted where α is 100,000 to 400,000 per cm. The index is at 1550 nm, from that spectrum alone. The index leaves out the defects' absorption, below the Tauc gap or under 0.25 eV in r²SCAN. A nearly gapless cell's index can be a fifth from the others'.", "check_against_measurements": {"summary": "Against measurements on chalcogenide films and glasses, this method's mean error, and its root-mean-square error in a change, were: density 3% low and 4% (32 cases, and 1 with no value); Young's modulus 14% low and 20% (32 cases); index 7% high and 11% (18 cases); dielectric constant κ 4% high and 24% (8 cases, and 2 with no value); Tauc gap 22% low and 29% (27 cases). Over amorphous materials of all sorts, they were 1% high and 2% for 50 bond lengths, and 1% high and 13% for 53 coordination numbers. Between like materials the Tauc gap did no better than predicting no change. There were too few cases to judge dielectric constant κ. No formation energy or thermal conductivity was compared.", "properties": {"density": {"bar": "met", "least_change_taken_as_resolved": "10%"}, "Young's modulus": {"bar": "missed, with an error in a change of 20%, against a bar of 13% and 44% for predicting no change", "least_change_taken_as_resolved": "22%"}, "refractive index": {"bar": "missed, with an error in a change of 11%, against a bar of 3.5% and 22% for predicting no change", "least_change_taken_as_resolved": "13%"}, "mean bond length": {"bar": "missed, with an error in a change of 2.7% among films, against a bar of 2% and 22% for predicting no change", "least_change_taken_as_resolved": "4%"}, "mean coordination number": {"bar": "missed, with an error in a change of 13% (15% among films), against a bar of 10% and 69% for predicting no change", "least_change_taken_as_resolved": "17%"}}, "failed": {"Tauc gap, between like materials": "an error in a change of 29%, against a bar of 9% and 24% for predicting no change"}}, "atoms_in_the_cell": {"Ge": 19, "Se": 81}, "density_g_per_cm3": 4.035, "youngs_modulus_gpa": 10.917, "mean_coordination": 2.38, "mean_bond_length_angstrom": 2.373, "formation_energy_ev_per_atom": -0.08, "static_dielectric_constant": 7.454, "refractive_index": 2.443, "tauc_gap_ev": 1.8, "bulk_modulus_gpa": 9.874, "shear_modulus_gpa": 4.149, "electronic_dielectric_constant": 5.924, "hse06_gap_between_levels_at_gamma_ev": 1.855, "failures": [], "structure_from_the_learned_potential": {"cubic_cell_side_angstrom": 14.613, "positions_angstrom": {"Ge": [[12.127, 9.931, 0.134], [2.434, 10.31, 10.347], [10.663, 5.175, 10.902], [2.504, 14.396, 1.758], [0.329, 3.769, 6.654], [12.535, 6.168, 7.779], [7.329, 10.242, 9.342], [6.156, 4.194, 5.227], [10.155, 8.306, 9.18], [8.134, 14.375, 1.767], [1.974, 1.543, 4.693], [6.038, 13.421, 9.805], [5.572, 4.443, 14.465], [11.291, 13.323, 14.081], [6.965, 9.984, 2.204], [11.313, 4.392, 14.3], [8.645, 3.3, 13.23], [8.499, 2.086, 4.151], [0.663, 10.434, 12.764]], "Se": [[13.202, 0.753, 6.321], [11.367, 6.316, 5.686], [6.463, 2.433, 13.478], [1.845, 3.931, 4.836], [3.323, 3.95, 0.443], [6.414, 10.455, 11.52], [4.153, 8.508, 3.56], [6.857, 8.031, 8.699], [0.672, 12.764, 13.173], [1.836, 12.1, 2.198], [12.472, 4.298, 1.763], [9.672, 7.292, 11.253], [7.974, 8.25, 3.478], [5.843, 6.237, 12.879], [1.716, 11.948, 4.512], [8.729, 8.693, 14.191], [7.546, 2.051, 2.001], [6.289, 11.903, 8.0], [13.527, 0.218, 8.574], [10.488, 2.174, 14.262], [9.671, 10.605, 9.404], [8.797, 0.659, 8.232], [14.26, 8.97, 14.304], [3.724, 8.654, 9.224], [8.788, 7.469, 7.427], [12.539, 4.974, 12.38], [10.746, 8.055, 0.665], [2.065, 0.977, 13.192], [6.771, 1.004, 9.309], [3.755, 14.396, 14.33], [2.511, 12.402, 9.177], [3.821, 0.74, 3.494], [5.55, 5.758, 6.908], [7.267, 12.632, 11.685], [6.186, 8.692, 4.945], [7.165, 0.593, 5.475], [13.303, 6.423, 2.143], [14.098, 12.589, 5.171], [2.858, 7.457, 5.975], [12.658, 13.2, 1.404], [11.611, 13.55, 9.107], [3.783, 13.778, 10.537], [10.622, 1.078, 3.895], [12.055, 8.253, 4.524], [12.401, 0.304, 12.672], [3.022, 10.021, 12.626], [6.086, 13.155, 1.815], [2.841, 3.171, 12.877], [6.458, 11.762, 3.699], [2.33, 0.661, 6.896], [13.256, 10.976, 6.67], [9.459, 13.654, 3.639], [12.485, 8.241, 8.857], [0.668, 1.234, 1.362], [10.267, 0.534, 10.135], [1.378, 2.313, 8.265], [8.984, 14.027, 14.174], [0.271, 5.808, 7.841], [11.301, 10.136, 5.695], [1.073, 6.427, 1.748], [14.596, 0.796, 3.611], [4.808, 3.908, 10.101], [13.756, 13.404, 11.5], [5.467, 2.102, 6.13], [0.1, 9.921, 10.523], [8.931, 3.531, 10.923], [3.561, 9.46, 7.02], [3.917, 4.452, 8.049], [9.116, 5.411, 14.24], [4.099, 5.794, 11.435], [8.515, 4.266, 5.011], [12.731, 3.083, 6.088], [4.933, 9.161, 1.377], [1.104, 8.471, 2.884], [11.865, 11.133, 2.163], [6.732, 5.292, 1.751], [8.197, 10.8, 0.374], [4.974, 4.998, 3.303], [11.35, 4.392, 8.781], [11.278, 11.211, 12.958], [0.716, 7.857, 5.127]]}}, "structure_relaxed_by_dft": {"cubic_cell_side_angstrom": 14.737, "positions_angstrom": {"Ge": [[12.237, 10.007, 0.114], [2.456, 10.416, 10.399], [10.73, 5.249, 10.989], [2.518, 14.531, 1.83], [0.322, 3.801, 6.734], [12.643, 6.193, 7.859], [7.409, 10.292, 9.394], [6.195, 4.16, 5.279], [10.225, 8.347, 9.228], [8.217, 14.506, 1.779], [1.963, 1.592, 4.751], [6.121, 13.464, 9.909], [5.663, 4.47, 14.619], [11.361, 13.406, 14.198], [7.025, 10.143, 2.158], [11.404, 4.457, 14.387], [8.715, 3.383, 13.346], [8.569, 2.08, 4.175], [0.684, 10.516, 12.847]], "Se": [[13.264, 0.778, 6.441], [11.492, 6.301, 5.755], [6.543, 2.473, 13.564], [1.859, 3.98, 4.926], [3.399, 4.012, 0.405], [6.526, 10.475, 11.593], [4.228, 8.632, 3.537], [6.928, 8.075, 8.71], [0.702, 12.847, 13.261], [1.799, 12.243, 2.216], [12.589, 4.381, 1.716], [9.731, 7.378, 11.325], [8.034, 8.38, 3.417], [5.941, 6.251, 12.994], [1.641, 12.0, 4.522], [8.831, 8.781, 14.367], [7.674, 2.07, 1.986], [6.365, 11.991, 8.072], [13.558, 0.253, 8.709], [10.564, 2.224, 14.341], [9.752, 10.662, 9.42], [8.836, 0.774, 8.387], [14.368, 9.037, 14.371], [3.735, 8.765, 9.262], [8.87, 7.53, 7.45], [12.616, 5.074, 12.462], [10.831, 8.162, 0.754], [2.115, 0.973, 13.384], [6.78, 0.964, 9.455], [3.761, 14.456, 14.52], [2.54, 12.552, 9.297], [3.824, 0.722, 3.595], [5.497, 5.779, 6.885], [7.366, 12.662, 11.779], [6.266, 8.76, 4.912], [7.22, 0.572, 5.459], [13.448, 6.5, 2.11], [14.167, 12.71, 5.202], [2.862, 7.569, 6.004], [12.764, 13.284, 1.374], [11.664, 13.691, 9.245], [3.889, 13.759, 10.738], [10.699, 1.052, 3.921], [12.198, 8.242, 4.594], [12.499, 0.24, 12.784], [3.051, 10.106, 12.683], [6.136, 13.324, 1.854], [3.01, 3.11, 12.977], [6.512, 11.897, 3.69], [2.269, 0.666, 6.925], [13.316, 11.102, 6.689], [9.535, 13.755, 3.647], [12.572, 8.282, 8.912], [0.7, 1.268, 1.407], [10.335, 0.597, 10.26], [1.308, 2.315, 8.328], [9.066, 14.155, 14.298], [0.254, 5.83, 7.951], [11.411, 10.162, 5.692], [1.123, 6.572, 1.876], [14.699, 0.865, 3.649], [4.979, 3.923, 10.174], [13.847, 13.436, 11.614], [5.56, 2.093, 6.244], [0.102, 10.033, 10.594], [8.988, 3.615, 11.027], [3.676, 9.532, 7.027], [3.995, 4.445, 8.139], [9.227, 5.5, 14.35], [4.196, 5.73, 11.566], [8.558, 4.267, 5.049], [12.837, 3.11, 6.148], [4.983, 9.288, 1.352], [1.019, 8.63, 2.959], [12.021, 11.206, 2.154], [6.739, 5.375, 1.817], [8.3, 10.944, 0.337], [5.006, 5.049, 3.371], [11.436, 4.436, 8.88], [11.3, 11.282, 13.091], [0.688, 8.012, 5.225]]}}, "run_times": ["melt and quench on a learned NEP in LAMMPS, and an anneal on PET-MAD-S 1.6, 6 runs (100 atoms): 662 to 1,177 s each on 4 vCPUs (AMD EPYC, Intel Xeon).", "r²SCAN+rVV10 relaxation in VASP, 6 runs (100 atoms): 343 to 1,573 s each on 16 vCPUs (AMD EPYC, Intel Xeon).", "r²SCAN response to a field in VASP, 4 runs (100 atoms): 1,077 to 2,618 s each on 16 vCPUs (AMD EPYC, Intel Xeon).", "r²SCAN+rVV10 force constants in VASP, 4 runs (100 atoms): 422 to 824 s each on 16 vCPUs (AMD EPYC, Intel Xeon).", "r²SCAN+rVV10 elastic constants in VASP, 6 runs (100 atoms): 700 to 1,347 s each on 16 vCPUs (AMD EPYC, Intel Xeon).", "HSE06 levels in VASP, 4 runs (100 atoms): 149 to 388 s each on 16 vCPUs (AMD EPYC, Intel Xeon).", "r²SCAN optical spectrum in VASP, 4 runs (100 atoms): 370 to 726 s each on 16 vCPUs (AMD EPYC, Intel Xeon)."]}